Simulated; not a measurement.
{"formula": "PbInPuCl6", "space_group": "P-31c", "property": "relaxed structure and formation energy", "method": {"name": "r²SCAN+U (U = 1 eV on Pu)", "program": "dft", "known_error": "On 18 oxides and halides of Np and Pu in our tests, each left out of the fit of its elements' energies, it missed measured formation enthalpies by 0.04 eV per atom on average, but, partly against estimated enthalpies, it put some halides 0.05 to 0.27 too low."}, "notes": ["A learned potential took the relaxation's first steps, and DFT finished it. No distortion of lower symmetry was looked for, except any that an order of spins or orbitals brings, so the crystal may be unstable against one.", "The values with spin–orbit coupling rest on a further run, with no atom moved and the spins started along c. All the others leave it out. Without spin–orbit coupling, the formation energy of a compound of Pb or Bi is probably too low.", "The hull is built from a list of measured and predicted phases of these elements, in the same method. Most of those were relaxed by a learned potential and then loosely by DFT, which in a few left the potential's cell as it was.", "The energies of the metals with a U, and of O₂, F₂ and Cl₂, each have a shift that is fitted to measured formation enthalpies.", "The density takes Pu's mass number as 244.", "The formation energy is relative to fcc Pb, tetragonal In, Pu's fitted energy and Cl₂'s fitted energy.", "Our list of phases has no other structure of this formula, so none was compared.", "The moments on plutonium are the spins alone, without the orbital moment, which opposes the spin and is usually as large or larger. The real moments on plutonium, and their order, may be quite different, or they may vanish. With five 5f electrons plutonium's real moment is about 1 μB at most, and with six it is zero, so a larger spin here doesn't mean a larger real moment.", "Plutonium has no stable isotope, so this crystal is radioactive.", "The formation energy isn't corrected for spin–orbit coupling.", "Without spin–orbit coupling, the gap in r²SCAN+U of a compound of Pb, Bi or Po can be far wider than the real one, as it is in PbTe and Bi₂Te₃.", "With spin–orbit coupling a gap in r²SCAN+U is usually too narrow, so it needn't be nearer the real one than the gap without.", "r²SCAN+U can choose the wrong magnetic order, or give one to a crystal that really has none."], "caution": "Some of these results are doubtful; see the notes after them.", "structure": {"cell": {"a": 7.422, "c": 12.991}, "sites": [["Pb", "2c", "1/3", "2/3", 0.25], ["In", "2b", 0, 0, 0], ["Pu", "2d", "2/3", "1/3", 0.25], ["Cl", "12i", 0.0162, 0.3712, 0.6325]], "relaxed_in": "r²SCAN+U (U = 1 eV on Pu)", "before_relaxation": {"source": "a calculated one from the Alexandria database", "space_group": "P-31c", "cell": {"a": 7.452, "c": 13.245}, "sites": [["Pb", "2c", "1/3", "2/3", 0.25], ["In", "2b", 0, 0, 0], ["Pu", "2d", "2/3", "1/3", 0.25], ["Cl", "12i", 0.0188, 0.3709, 0.6356]]}}, "values": {"formation_energy_eV_per_atom": -1.732, "energy_above_hull_meV_per_atom": 43, "band_gap_eV": 1.99, "gap_is_direct": false, "least_direct_gap_eV": 2.01, "density_g_per_cm3": 4.17, "volume_Å3_per_atom": 34.43, "magnetic_order": "ferromagnetic", "kind_of_order_is_decided_in_this_method": false, "net_moment_μB_per_formula_unit": 5.0, "band_gap_with_spin_orbit_eV": 1.84, "dimensions_of_bonding": 3, "is_polar": false, "nearest_neighbours_Å": {"Pu–Cl": 2.74, "Pb–Cl": 2.9, "In–Cl": 3.2}, "neighbours": {"Pb": "6 Cl at 2.90 Å [PbCl₆ octahedron, angles 78 to 95°]", "In": "6 Cl at 3.20 Å [InCl₆ octahedron, angles 86 to 94°]", "Pu": "6 Cl at 2.74 Å [PuCl₆ octahedron, angles 84 to 92°]", "Cl": "1 Pu at 2.74 Å, 1 Pb at 2.90 Å and 1 In at 3.20 Å"}, "lowest_mixture_of_other_formulas": [{"formula": "In2PuCl5", "space_group": "Pnma", "share_of_atoms": 0.444, "formation_energy_eV_per_atom": -1.728, "structure_is_from": "Alexandria"}, {"formula": "PbCl2", "space_group": "Pnma", "share_of_atoms": 0.333, "formation_energy_eV_per_atom": -1.383, "structure_is_from": "the Materials Project"}, {"formula": "PuCl3", "space_group": "P6_3/m", "share_of_atoms": 0.222, "formation_energy_eV_per_atom": -2.461, "structure_is_from": "the Materials Project"}], "energy_above_that_mixture_meV_per_atom": 43}, "notes_on_the_results": {"notes": ["Through its 6 Cl, Pb shares edges with 3 Pu, and corners with 6 In. Through its 6 Cl, In shares corners with 6 Pb and 6 Pu. Through its 6 Cl, Pu shares edges with 3 Pb, and corners with 6 In.", "The magnetic order is undecided, since the lowest states are too close to rank with confidence. The spins lie 7.4 Å or more apart and hardly couple, so they would be paramagnetic at all but the lowest temperatures.", "The gap depends on the order: in r²SCAN+U and on the same k-points, another state, with opposed spins and no net moment, has a gap that is 0.06 eV wider.", "An order of the f orbitals strains the crystal by up to 0.3% and shifts atoms by up to 0.02 Å, which is averaged out in the structure that is given. Before that averaging, Pu has 6 Cl (2 at 2.73, 2 at 2.74 and 2 at 2.76 Å).", "Occupations of the f shells' natural orbitals, out of 1 for each spin, with U = 1 eV on Pu: Pu, majority 1.00, 0.99 × 4, 0.07, 0.06 and minority 0.04 × 2, 0.03, 0.02, 0.01 × 2, 0.00. These 5f orbitals are found without spin–orbit coupling, which would mix them, so the real states are combinations of them.", "The electrons with a U may settle in several states, and this is the lowest that a search found in this cell. The orbitals with a U have less symmetry than the starting structure, and the atoms were free to follow.", "The band gap is indirect, from Γ to M. Both edges of the gap belong to the majority spin. The least direct gap within one spin lies at Γ."]}, "run_times": {"relaxation_and_ground_state": ["The learned potential PET-OMat, first guess at the structure, which DFT may not use (18 atoms): 11 s on 4 vCPUs (AMD EPYC).", "r²SCAN+U single point, 14 runs (18 atoms, spin-polarised): from 34 s (8 k-points, light settings) to 10 min (18 k-points) on 4 vCPUs (Intel Xeon), summing to 43 min.", "r²SCAN+U single point, 8 runs (spin-polarised, light settings): from 20 s (36 atoms, 12 k-points) to 49 s (36 atoms, 8 k-points) on 16 vCPUs, summing to 5.0 min.", "r²SCAN+U search for the lowest filling of the orbitals, 3 runs (18 atoms, spin-polarised, light settings): from 41 s (4 k-points) to 9.0 min (2×2×2 k-mesh) on 4 vCPUs (Intel Xeon), summing to 13 min.", "r²SCAN+U relaxation, 5 runs (18 atoms, spin-polarised): from 90 s (18 k-points, 2 steps) to 6.7 min (60 k-points, 2 steps) on 16 vCPUs (Intel Xeon), summing to 23 min.", "r²SCAN+U single point with band energies, 3 runs (18 atoms, spin-polarised): from 45 s (12 k-points, bands at 12 k-points) to 82 s (60 k-points, bands at 30 k-points) on 16 vCPUs (Intel Xeon), summing to 3.4 min.", "r²SCAN+U+SOC single point with band energies, 2 runs (18 atoms, 12 k-points): 2.5 min (bands at 12 k-points) and 12 min (with a search for the band edges over many further k-points) on 16 vCPUs (AMD EPYC).", "Together these used 16 vCPU-hours."]}}